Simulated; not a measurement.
{"formula": "ZnCr2PaO8", "space_group": "F222", "property": "Bader charges", "method": {"name": "r²SCAN+U (U = 1 eV on Cr), with Bader's analysis of the density", "program": "our DFT code", "known_error": "In our tests on over 100 crystals, our DFT code's and VASP's mean charges of an element differed by 0.01 e in the median, and by about 0.3 e at most, in perchlorates, where our DFT code's match a calculation with all the electrons."}, "notes": ["Sites are numbered by element in the order of the structure's list, and are given only where an element's atoms differ by 0.05 e or more.", "A Bader charge is not an oxidation state: in a salt it's usually smaller, and in an alloy it also counts how the atoms share the space.", "Our own script averages the atoms' charges, and gives any maximum of the density on a bond between two like atoms of a non-metal or metalloid to those atoms.", "The values leave out spin–orbit coupling.", "The remaining notes are on the crystal's structure and ground state.", "Few compounds of Pa have been made, so a missing competing phase is likelier than usual.", "r²SCAN+U can choose the wrong magnetic order, or give one to a crystal that really has none.", "With a U, an order of the d orbitals can distort a crystal far more than it really does."], "values": {"mean_charges_e": {"Zn": 1.47, "Cr": 2.06, "Pa": 3.05, "O": -1.08}, "charges_of_unlike_sites_e": {"O1": -1.04, "O2": -1.12}, "mean_basin_volumes_Å3": {"Zn": 9.3, "Cr": 8.0, "Pa": 14.6, "O": 13.7}}, "structure": {"cell": {"a": 6.387, "b": 9.67, "c": 9.682}, "sites": [["Zn", "4a", 0, 0, 0], ["Cr", "4b", 0, 0, 0.5], ["Cr", "4d", 0.25, 0.25, 0.75], ["Pa", "4c", 0.25, 0.25, 0.25], ["O", "16k", 0.077, 0.1512, 0.8413], ["O", "16k", 0.1771, 0.0986, 0.4046]], "relaxed_in": "r²SCAN+U (U = 1 eV on Cr)", "starting_structure": "a calculated one from the Alexandria database"}, "ground_state": {"method": "r²SCAN+U", "program": "our DFT code", "energy_above_hull_meV_per_atom": 181, "magnetic_order": "ferromagnetic"}, "notes_on_the_results": {"notes": ["The remaining notes are on the crystal's structure and ground state.", "The crystal's relaxation began in space group I-4m2 with 12 atoms in the primitive cell, and didn't keep that symmetry.", "In our tests on oxides of tetravalent or pentavalent Cr, so narrow a gap in r²SCAN with a U was typically a quarter of HSE06's. So it may be several times too narrow, though the only one that we could set against measurement was too wide."]}, "run_times": {"this_property": ["Our DFT code, r²SCAN+U single point with Bader charges (12 atoms, 256 k-points, spin-polarised): 3.1 min on 4 vCPUs (Intel Xeon)."]}}